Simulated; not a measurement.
{"formula": "ZnMnSnO4", "space_group": "P4_122", "property": "dielectric response", "method": {"name": "r²SCAN+U (U = 1.7 eV on Mn) finite displacements for the vibrations and the Born charges, by forces and Berry phases, and HSE06 perturbation theory for the electronic permittivity, at 0 K, in its magnetic order", "program": "dft", "known_error": "In our tests of this method on magnetic insulators in which HSE06 gave a value, most of them with a U, the electronic permittivity was typically 5% from the measured one (12 crystals, whose mean errors reached 10%), and the static one typically 7% (15, many measured at room temperature, whose mean errors reached 21%)."}, "notes": ["The indices and the reflectance, at normal incidence, hold well below the gap and above the vibrations, and the polarisability is by Clausius and Mossotti's relation. A single permittivity is a mean over directions, and the single index and the reflectance follow from the mean electronic permittivity. The principal indices are listed lowest first, and the birefringence is their spread.", "Tensors have x along a and y in the plane of a and b, and a Born tensor is that of the atom at its site's listed position, with a row for each direction of the field. An element's sites are numbered in the structure's order.", "The listed frequencies are harmonic, at Γ and transverse, with each degenerate set given once. Stability away from Γ wasn't calculated.", "The static permittivity is for a cell that keeps its shape, so it leaves out any part from a piezoelectric strain.", "The values leave out spin–orbit coupling.", "The remaining notes are on the crystal's structure and ground state.", "In our tests on oxides of divalent Mn or Ni, the gap in r²SCAN with a U was mostly too narrow, by up to 1.8 eV.", "r²SCAN+U can choose the wrong magnetic order, or give one to a crystal that really has none."], "caution": "Some of these results are doubtful; see the notes after them.", "structure": {"cell": {"a": 6.229, "c": 8.743}, "sites": [["Zn", "4a", 0, 0.2292, 0], ["Mn", "4c", 0.2506, 0.2506, 0.375], ["Sn", "4b", 0.5, 0.2383, 0], ["O", "8d", 0.0204, 0.2562, 0.7585], ["O", "8d", 0.259, 0.4763, 0.987]], "relaxed_in": "r²SCAN+U (U = 1.7 eV on Mn)", "starting_structure": "a calculated one from the Open Quantum Materials Database"}, "values": {"static_permittivity": 10.6, "electronic_permittivity": 3.82, "ionic_permittivity": 6.77, "refractive_index": 1.96, "principal_refractive_indices": [1.955, 1.956, 1.956], "birefringence": 0.002, "reflectance_below_the_gap": 0.105, "electronic_polarisability_Å3_per_formula_unit": 9.82, "static_permittivity_tensor": [[10.6, 0, 0], [0, 10.6, 0], [0, 0, 10.5]], "electronic_permittivity_tensor": [[3.83, 0, 0], [0, 3.83, 0], [0, 0, 3.82]], "born_charges_e": [{"site": "Zn", "mean": 2.24, "tensor": [[2.53, 0, -0.35], [0, 1.91, 0], [-0.28, 0, 2.26]]}, {"site": "Mn", "mean": 2.33, "tensor": [[2.34, -0.01, 0.14], [-0.01, 2.34, -0.14], [0.01, -0.01, 2.31]]}, {"site": "Sn", "mean": 3.81, "tensor": [[4.04, 0, 0.51], [0, 3.6, 0], [0.59, 0, 3.8]]}, {"site": "O1", "mean": -2.08, "tensor": [[-2.31, -0.15, -0.25], [-0.14, -2.0, 0.04], [-0.28, 0.04, -1.95]]}, {"site": "O2", "mean": -2.11, "tensor": [[-1.89, 0.17, -0.09], [0.17, -2.2, -0.15], [-0.11, -0.11, -2.24]]}], "infrared_active_frequencies_cm-1": [84, 100, 129, 150, 155, 157, 165, 170, 174, 192, 221, 228, 268, 279, 281, 307, 323, 330, 378, 378, 395, 419, 452, 484, 501, 510, 537, 551, 559, 602, 635], "permittivity_that_each_adds": [0.01, 0.0, 0.27, 0.01, 0.01, 0.13, 0.0, 0.09, 0.2, 0.02, 0.38, 0.09, 0.08, 0.65, 0.34, 0.46, 0.86, 0.56, 0.29, 0.89, 0.28, 0.07, 0.19, 0.04, 0.35, 0.03, 0.43, 0.01, 0.0, 0.0, 0.02], "other_optical_frequencies_cm-1": [91, 95, 107, 107, 145, 164, 165, 173, 214, 235, 243, 256, 275, 287, 325, 331, 357, 388, 434, 459, 469, 472, 484, 493, 508, 550, 565, 601, 631, 649], "highest_polar_longitudinal_frequency_cm-1": 657}, "ground_state": {"method": "r²SCAN+U", "program": "dft", "energy_above_hull_meV_per_atom": 0, "magnetic_order": "antiferromagnetic"}, "notes_on_the_results": {"notes": ["Those differ slightly, which adds to the error of any difference between the runs, and can by itself fail a check.", "Perturbation theory here doesn't take r²SCAN with spin, so the electronic permittivity is HSE06's, on the same structure. The field's k-mesh was a little too coarse. So HSE06's response is corrected by half of the change that PBEsol+U shows from that mesh to a converged one, since HSE06's electronic permittivity changed by about that share in our tests. Uncorrected, the mean electronic permittivity is 3.80.", "Of the 6.77 that the ions add to the mean permittivity, 0.89 comes from the vibration at 378 cm⁻¹ (kinetic energy 87% O), 0.86 from that at 323 cm⁻¹ (78% O and 14% Sn) and 0.65 from that at 279 cm⁻¹ (26% Mn, 26% O, 25% Zn and 23% Sn). The lowest vibration that adds 0.1 or more is at 129 cm⁻¹ (48% Zn, 29% Sn, 12% Mn and 11% O), and adds 0.27. The polar vibrations' mean frequency, weighted by what each adds and taken over inverse squares, is 276 cm⁻¹.", "The lowest optical vibration's kinetic energy is 42% Sn, 38% Zn and 13% O, and the highest one's 99% O.", "For comparison, the crystal was relaxed again and calculated wholly in PBEsol, with a U of 3.9 eV on Mn. Its volume there is the same. Its gap on the k-mesh is then 1.29 eV. That gives a mean electronic permittivity of 4.52 and a static one of 11.5, with the lowest vibration at 82 cm⁻¹. That relaxation, and any run in PBEsol with phonons or Berry phases, count in this record's times, but not in its values."]}, "run_times": {"this_property": ["r²SCAN+U finite-difference Γ-point phonons with their ground state (28 atoms, 75 k-points, spin-polarised): 16 min on 16 vCPUs (AMD EPYC).", "r²SCAN+U single point with Berry-phase polarisation, 22 runs (28 atoms, 100 k-points, spin-polarised): 31 to 62 s each on 16 vCPUs (AMD EPYC), summing to 20 min.", "HSE06 single point (28 atoms, 18 k-points, spin-polarised): 70 s on 16 vCPUs (AMD EPYC).", "HSE06 DFPT permittivity and Born charges with their ground state (28 atoms, 18 k-points, spin-polarised): 19 min on 32 vCPUs (AMD EPYC).", "PBEsol+U single point (28 atoms, 36 k-points, spin-polarised): 32 s on 4 vCPUs (AMD EPYC).", "PBEsol+U single point, 2 runs (28 atoms, 108 k-points, spin-polarised): 23 s each on 16 vCPUs (AMD EPYC).", "PBEsol+U single point with band energies, 4 runs (28 atoms, 108 k-points, spin-polarised): from 20 s (bands at 4 k-points) to 43 s (bands at 58 k-points) on 16 vCPUs (AMD EPYC), summing to 2.1 min.", "PBEsol+U DFPT permittivity and Born charges with their ground state (28 atoms, 18 k-points, spin-polarised): 2.1 min on 16 vCPUs (AMD EPYC).", "PBEsol+U DFPT permittivity and Born charges with their ground state (28 atoms, 64 k-points, further k-points of its own for the field's response, spin-polarised): 4.7 min on 16 vCPUs (AMD EPYC).", "PBEsol+U relaxation (28 atoms, 36 k-points, spin-polarised, 5 steps): 26 s on 16 vCPUs (AMD EPYC).", "PBEsol+U DFPT Γ-point phonons, permittivity and Born charges with their ground state (28 atoms, 64 k-points, further k-points of its own for the field's response, spin-polarised): 12 min on 16 vCPUs (AMD EPYC).", "Together these used 26 vCPU-hours."]}}